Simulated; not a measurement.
{"material": "amorphous Co₈₇P₁₃", "nominal_atomic_percent": {"Co": 87.0, "P": 13.0}, "how_its_cells_were_made": "The learned potential PET-OMat-S 1.0 cooled 4 melts of about 100 atoms (starting temperature 1600 to 1800 K) at 18 to 20 K/ps, with its pressure corrected to DFT's, to 45% of their starting temperature, and then to 300 K in a few ps. VASP, in r²SCAN at one k-point, with collinear spin from a ferromagnetic start, then relaxed each glass's atoms and volume at 0 K. So fast a quench leaves more disorder than a real glass has, and the composition may really crystallise or unmix.", "cell": "Number 2 of 4. One cell's values scatter about the glass's.", "atoms_in_the_cell": {"Co": 87, "P": 13}, "structure": {"method": "A learned potential's quench, relaxed in r²SCAN by VASP.", "cubic_cell_side_angstrom": 10.298, "positions_angstrom": {"Co": [[10.17, 5.99, 6.02], [7.96, 6.49, 1.98], [0.88, 6.26, 9.67], [10.2, 10.2, 10.14], [2.44, 0.3, 0.72], [5.71, 7.21, 1.58], [1.98, 7.32, 7.38], [9.16, 9.96, 5.02], [9.67, 1.8, 6.19], [8.0, 8.74, 1.6], [2.59, 4.02, 9.76], [6.66, 7.73, 3.71], [0.48, 1.14, 1.97], [4.11, 6.18, 6.81], [7.19, 6.36, 9.91], [5.42, 2.64, 8.3], [0.6, 8.89, 1.77], [9.03, 10.21, 7.47], [5.04, 8.26, 5.68], [6.79, 3.66, 4.62], [2.76, 2.72, 1.52], [3.25, 1.88, 8.9], [1.7, 8.49, 9.83], [4.11, 8.76, 0.4], [0.08, 6.57, 1.74], [9.14, 3.8, 4.96], [4.37, 4.57, 4.85], [2.63, 1.57, 6.33], [8.86, 1.85, 3.69], [1.39, 5.08, 7.6], [7.61, 4.23, 8.86], [6.3, 8.52, 9.74], [7.84, 5.31, 6.46], [8.22, 5.95, 4.32], [6.36, 6.77, 7.67], [3.4, 3.86, 7.24], [9.43, 7.85, 10.25], [2.95, 2.73, 4.24], [0.61, 3.19, 3.16], [0.68, 8.16, 5.51], [4.89, 2.45, 5.9], [4.37, 8.24, 8.11], [8.55, 4.26, 2.69], [7.0, 2.51, 2.15], [2.21, 9.44, 3.99], [9.02, 5.22, 0.4], [0.09, 8.34, 8.06], [0.91, 1.24, 4.46], [5.75, 4.46, 6.88], [8.6, 7.81, 6.28], [4.79, 3.47, 2.78], [2.48, 6.59, 1.11], [4.67, 9.03, 3.05], [7.06, 0.96, 5.71], [3.12, 6.12, 8.98], [2.61, 4.81, 3.02], [1.28, 0.34, 8.32], [6.65, 9.27, 7.37], [9.33, 2.91, 1.0], [8.39, 0.84, 1.3], [0.05, 4.04, 9.35], [2.82, 9.47, 6.53], [6.14, 5.33, 3.05], [5.29, 0.56, 9.79], [1.7, 7.14, 3.4], [1.26, 2.71, 7.84], [4.87, 2.82, 0.36], [9.49, 7.78, 3.69], [4.22, 0.4, 4.72], [6.98, 10.3, 3.29], [9.18, 6.11, 8.29], [1.0, 4.46, 1.23], [6.61, 4.48, 0.91], [1.13, 3.56, 5.57], [1.05, 2.1, 10.15], [4.27, 5.13, 1.2], [4.18, 6.7, 3.57], [7.51, 2.87, 6.91], [5.14, 4.77, 9.17], [9.55, 3.92, 7.26], [0.23, 5.39, 3.79], [4.75, 0.39, 7.17], [2.25, 5.63, 5.31], [9.24, 1.93, 8.8], [4.75, 1.04, 2.13], [7.15, 2.24, 10.09], [7.91, 10.13, 9.6]], "P": [[6.03, 9.68, 1.31], [2.73, 8.57, 2.01], [8.11, 8.08, 8.48], [4.91, 6.85, 9.88], [2.62, 0.98, 2.93], [5.86, 1.77, 3.97], [6.91, 1.04, 8.05], [7.1, 9.14, 5.26], [6.0, 6.15, 5.24], [9.36, 9.96, 2.92], [0.71, 10.22, 6.26], [2.96, 7.74, 5.23], [3.29, 9.96, 8.94]]}}, "density": {"method": "The volume that VASP's r²SCAN gave after the learned potential's quench.", "known_error": "Against 31 measured amorphous metals it was 3% high on average, and its root-mean-square error in a change was 9%.", "g_per_cm3": 8.41}}